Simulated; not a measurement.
{"formula": "In2AsP", "space_group": "I-42d", "property": "point defect", "of": {"defect": "O on P's site"}, "method": {"name": "DD-RSH-CAM supercell at one k-point, with the atoms held where r²SCAN+rVV10 left them after a search in PBEsol, and corrected for its size", "program": "VASP 6.6.1, with our DFT code for the band gap and the permittivities, our DFT code for the step to the valence-band top, and pydefect 0.10.1 for the correction", "known_error": "Seventeen donors' levels were 0.19 eV from measured ones on average, but the six deeper than 0.1 eV were 0.4 off and the worst 1.7. Any check of this hybrid's levels against measurement, here or in the notes, used r²SCAN's step from the supercell's highest filled level to the valence-band top. None was repeated with the hybrid's own step, which is used here. That step is calculated in our DFT code, and is taken to be the same in VASP."}, "notes": ["Charges from +1 to −1 were calculated, in a supercell of 48 atoms whose images lie 11.2 Å apart. There, at one mean-value k-point, away from Γ, VASP relaxed six defect structures with PBEsol, and then, with r²SCAN+rVV10, the best at each charge that the defect held. A relaxation stops, often at its first step in the second functional, once it is predicted to gain under 4 meV more in the first or 8 meV in the second, and that gain is counted. One that runs out of steps may have up to 50 meV left. The size correction (after Kumagai and Oba) uses a static permittivity of 13.9.", "Only the nearest neighbours are listed, so longer bonds may be left out."], "caution": "The crystal's structure or ground state is in some doubt; see the notes after the results.", "values": {"host_band_gap_eV": 0.97, "stable_charges": [1, 0], "transition_levels": [{"charges": "+1/0", "above_valence_band_eV": 0.92, "below_conduction_band_eV": 0.05}]}, "structure": {"cell": {"a": 5.984, "c": 11.958}, "sites": [["In", "8d", 0.2606, 0.25, 0.125], ["As", "4a", 0, 0, 0], ["P", "4b", 0, 0, 0.5]], "relaxed_in": "r²SCAN+rVV10", "starting_structure": "a calculated one from the Alexandria database"}, "ground_state": {"method": "r²SCAN+rVV10", "program": "our DFT code", "energy_above_hull_meV_per_atom": 2, "magnetic_order": "none"}, "notes_on_the_results": {"notes": ["VASP then ran DD-RSH-CAM on three of the defect's structures and on the perfect cell, with the atoms held. Those are the states that were stable in r²SCAN or might become so, and the hybrid hasn't tested any other charge. The valence-band top is the perfect cell's highest level, moved by DD-RSH-CAM's own step from its k-point to the true top, and the gap of 1.0 eV is DD-RSH-CAM's by our DFT code. The step from the perfect cell's highest filled level to the valence-band top is 0.19 eV, by two DD-RSH-CAM runs in our DFT code on r²SCAN+rVV10's structures: the perfect supercell at its one k-point, and the crystal's own cell on a k-mesh. Having only one k-point shifts that level, usually downwards through the exact exchange, and counting the step from it cancels that error. DD-RSH-CAM's share of exact exchange falls from 100% at short range to 9% at long range, which is the inverse of the crystal's electronic permittivity, and is half way between at 0.4 Å.", "As the Fermi level rises through the gap, the defect's charge goes from +1 to 0. (+1/0) lies 0.92 eV above the valence-band top and 0.05 eV below the conduction-band bottom. No negative state was found to be stable in the gap (though the crossing (0/−1) lies only 0.25 eV inside the conduction band).", "Counting from the valence-band top, the study from r²SCAN+rVV10's energies, in HSE06's gap of 0.9 eV, has (+1/0) at 0.86 eV. That puts (+1/0) 0.05 eV below HSE06's conduction-band bottom.", "At a charge of +1, it has 4 In at 2.33 Å, where P had 4 In at 2.55 Å. At a charge of 0, with one unpaired electron and 40% of the atoms' spin on four In, it has 4 In at 2.29 Å, where P had 4 In at 2.55 Å.", "The remaining notes are on the crystal's structure and ground state.", "At its size, the gap in r²SCAN+rVV10 is typically 20 to 40% too narrow, by our tests, and can be under half the real one."]}, "run_times": {"this_property": ["Our DFT code, r²SCAN DFPT permittivity and Born charges with their ground state (8 atoms, 200 k-points, further k-points of its own for the field's response): 31 s on 16 vCPUs (AMD EPYC).", "Our DFT code, RPA@r²SCAN dielectric matrix at one q-point with its ground state (8 atoms, 4 k-points, 893 empty bands, 150 eV screening cutoff): 21 s on 16 vCPUs (AMD EPYC).", "Our DFT code, DD-RSH-CAM single point (8 atoms, 75 k-points): 63 s on 16 vCPUs (Intel Xeon).", "Our DFT code, r²SCAN single point, 2 runs (8 atoms): 8 s (75 k-points) and 11 s (200 k-points) on 4 vCPUs (AMD EPYC).", "Our DFT code, r²SCAN single point with band energies, 3 runs (8 atoms): from 8 s (147 k-points, bands at 3 k-points) to 22 s (147 k-points, bands at 70 k-points) on 4 vCPUs (AMD EPYC), summing to 42 s.", "Our DFT code, HSE06 single point (8 atoms, 75 k-points): 27 s on 16 vCPUs (AMD EPYC).", "Our DFT code, r²SCAN DFPT Γ-point phonons, permittivity and Born charges with their ground state (8 atoms, 200 k-points, further k-points of its own for the field's response): 44 s on 16 vCPUs (AMD EPYC).", "pydefect, finite-size charge corrections, 8 runs: 2 to 3 s each on 4 vCPUs, summing to 18 s.", "Our DFT code, DD-RSH-CAM single point of the perfect supercell for the step to the valence-band top (48 atoms, 1 k-point): 18 s on 16 vCPUs (Intel Xeon).", "Our DFT code, DD-RSH-CAM single point with band edges for the step to the valence-band top (8 atoms, 125 k-points): 19 s on 16 vCPUs (Intel Xeon).", "Its runs, timed or not, include those on the perfect crystal, and the semilocal search for the defect's structures."]}}